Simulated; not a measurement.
{"material": "amorphous SiO₂/largely crystalline HfO₂ with an oxide layer of Te", "family": "dipole layers between amorphous silica and largely crystalline hafnia", "design": {"dopant": "Te", "codopant": null, "share": 50}, "added_cations_1e14_per_cm2": {"Te": 7.26}, "method": "Learned potentials made this structure. NEP89 quenched the two films, and PET-MAD relaxed them, and then, with every mass set to 25 u, melted the middle of the stack at 5000 K, held it at 3200 K for 4.5 ps, cooled it to 1400 K in 9 ps and then to 100 K, and relaxed it. r²SCAN at 500 eV (PAW, Γ point, dipole correction) then relaxed it for up to 12 steps, towards 0.12 eV/Å. Atoms tagged 0 stayed where the potentials put them, and those tagged 2 moved as one body. The undoped stacks' and crystalline oxides' values were calculated beforehand in the DFT code, with the same PAW files. A threshold shift is the vacuum step of a blank, which is the same stack with a layer of HfO₂, less this stack's.", "check_against_measurements": "This method missed its check: for six elements, differences between mean shifts were 0.32 V off, where 0.25 was allowed and predicting no change gives 0.44. That supports a large change's direction, and not its size. The other quantities are unchecked. No measured shift was compared for Te.", "limits": "There is no silicon channel, gate metal or fixed charge, and the layer was put at the interface by hand. The potentials have no explicit long-range electrostatics. PET-MAD's energies favour large dipoles more than r²SCAN's do, so it probably exaggerates differences between layers. The slab's free faces can set its gap. The melt's height is fixed by an assumed volume for each oxide, which the added thickness mostly repeats.", "note": "This is one small glass. Its step scatters from glass to glass by 0.6 to 1.2 V, depending on the layer, so only the mean of many is a prediction. A state's shares are as the DFT code divides it among the atoms, and another division would give other shares.", "zero_of_the_shifts": "The blank only adds HfO₂ to HfO₂, which should shift nothing, yet its vacuum step lies 0.26 ± 0.05 V from that of the stack with no layer, for an unknown cause. So the zero of these shifts is unsure by about that much, and those from the blank were mostly more negative than the measured ones.", "threshold_shift_of_all_cells_V": {"mean": -0.907, "standard_error": 0.072, "cells": 128, "mean_from_the_stack_with_no_layer": -0.642}, "r2SCAN": {"vacuum_step_hafnia_less_silica_eV": -2.473, "slab_gap_eV": 1.222, "highest_filled_state_shares": {"O": 0.94, "Si": 0.06, "Hf": 0.0, "Te": 0.0}, "lowest_empty_state_shares": {"O": 0.47, "Si": 0.01, "Hf": 0.04, "Te": 0.47}, "threshold_shift_V": 0.828, "largest_force_left_eV_per_angstrom": 0.089, "dopants": {"Te": {"effective_coordination_number": 3.22, "oxygen_bond_angstrom": 1.911, "share_of_its_oxygens_on_Si": 0.17, "share_of_its_oxygens_on_Hf": 0.67}}, "Si_O_Si_bridges": 45, "oxygens_on_one_Si": 6, "O_O_bonds": 0}, "structure_from_the_learned_potentials": {"cell_angstrom": [10.5, 10.5, 30.0], "elements": "O O O O O O Si Si Si O O O Si O Si Si Si Si O O O O O Si O O O Si O O Si O O O Si O O O Si O O Si O O O O O Si Si O Si O O O O O Si O O Si O Si O Si Si Si O O Si O O O O Hf Hf O Hf Hf O O Hf O O O Hf O O O O O O O Hf O Hf O O O O O Hf Hf O O O Hf Hf Hf O Hf O Hf O O O Hf O Hf O O O O O Hf O O O O O Hf O O Hf O Hf O O O Hf O O Hf Hf O O Te Te Te Te O O O O Te O O O O O O O Te O O O O Te Te", "tags": "110011000000110100011000011101011011011011000001000010111000010101010111122221121222212121222121212221222112111121121212212111122212111111112212111111111111111111111111", "positions_angstrom": [[3.947, 4.216, 12.888], [3.61, 5.795, 10.846], [2.245, 6.961, 5.924], [9.739, 0.756, 5.137], [0.737, 1.159, 11.083], [9.703, 9.559, 12.115], [4.377, 3.445, 6.705], [8.325, 4.834, 6.485], [2.793, 5.748, 6.852], [3.972, 4.904, 6.073], [1.731, 2.239, 8.775], [9.006, 8.667, 5.465], [5.576, 8.964, 11.261], [5.133, 9.02, 12.829], [6.05, 4.673, 8.713], [8.149, 9.844, 11.584], [5.438, 9.182, 6.541], [8.047, 7.608, 6.262], [8.058, 1.578, 6.908], [2.906, 2.636, 11.134], [4.522, 8.051, 10.424], [2.16, 9.079, 7.674], [0.265, 2.458, 6.714], [9.608, 6.411, 8.496], [4.755, 3.789, 8.265], [7.112, 4.118, 9.754], [6.047, 5.509, 11.983], [10.297, 10.39, 10.797], [3.973, 8.956, 5.866], [8.418, 4.17, 11.84], [6.451, 1.424, 6.786], [8.738, 0.226, 10.315], [2.069, 9.672, 17.187], [10.213, 9.863, 7.344], [9.85, 4.776, 11.195], [0.419, 3.665, 10.66], [1.187, 9.284, 5.267], [5.645, 6.13, 9.223], [4.194, 2.828, 12.048], [9.506, 5.06, 7.598], [9.527, 5.895, 10.056], [4.414, 5.662, 12.264], [5.422, 9.258, 8.184], [1.712, 4.614, 7.324], [3.032, 2.526, 6.591], [6.487, 8.022, 6.135], [5.645, 2.652, 6.073], [4.184, 6.7, 9.566], [9.346, 2.083, 6.048], [3.34, 6.514, 8.164], [2.411, 8.58, 6.138], [6.914, 4.845, 7.332], [5.648, 10.414, 10.57], [8.411, 7.38, 7.871], [0.583, 9.411, 9.818], [7.39, 0.235, 12.729], [1.472, 2.418, 10.358], [0.404, 7.352, 8.268], [8.251, 6.157, 5.548], [1.647, 2.975, 7.346], [6.047, 0.08, 5.982], [4.675, 8.176, 14.141], [5.942, 1.275, 8.318], [6.876, 4.257, 11.324], [10.173, 9.781, 5.723], [4.998, 0.142, 9.044], [8.738, 3.546, 5.564], [3.488, 0.45, 9.261], [0.667, 8.96, 8.288], [5.761, 3.026, 11.491], [4.141, 6.754, 13.426], [5.686, 7.876, 15.344], [5.733, 6.764, 21.113], [2.071, 4.334, 23.331], [9.068, 4.328, 23.337], [0.319, 0.193, 23.039], [0.324, 6.918, 24.432], [7.374, 7.953, 20.697], [7.659, 6.839, 18.935], [7.322, 5.443, 23.052], [9.207, 0.192, 19.552], [7.322, 0.194, 23.046], [5.573, 5.774, 24.863], [0.303, 2.915, 22.848], [3.82, 1.665, 24.432], [8.979, 6.763, 21.095], [2.069, 0.525, 24.849], [10.117, 3.706, 14.66], [5.568, 2.962, 24.816], [2.043, 8.891, 20.954], [2.079, 8.218, 24.795], [3.838, 8.167, 22.843], [0.315, 1.666, 24.431], [3.798, 9.907, 19.525], [3.829, 6.92, 24.431], [9.112, 4.122, 21.225], [9.075, 8.215, 24.809], [8.908, 1.618, 20.941], [2.075, 5.778, 24.855], [2.062, 2.964, 24.798], [5.574, 9.58, 23.327], [0.154, 7.943, 20.693], [9.071, 0.52, 24.857], [3.823, 0.194, 23.037], [5.579, 8.216, 24.807], [7.229, 2.711, 20.618], [3.402, 2.736, 17.326], [5.574, 4.329, 23.34], [10.231, 1.117, 17.856], [3.767, 2.779, 20.607], [2.023, 3.683, 21.182], [6.669, 7.865, 17.29], [5.565, 0.52, 24.854], [8.61, 7.976, 16.609], [10.26, 3.614, 19.01], [7.318, 1.666, 24.439], [6.193, 5.835, 17.003], [9.07, 9.579, 23.33], [5.455, 1.574, 20.559], [9.077, 5.772, 24.861], [3.828, 2.915, 22.85], [1.459, 3.236, 16.905], [3.826, 5.442, 23.047], [1.893, 10.332, 19.16], [0.117, 9.207, 19.088], [7.632, 9.409, 19.288], [5.22, 1.701, 17.652], [9.061, 2.963, 24.814], [7.316, 2.913, 22.854], [2.072, 9.584, 23.323], [5.401, 8.165, 18.87], [0.32, 5.44, 23.046], [5.78, 10.399, 19.284], [0.717, 0.911, 20.38], [0.208, 2.781, 20.823], [9.434, 5.389, 17.319], [0.248, 6.522, 19.297], [3.205, 1.271, 15.828], [4.053, 8.159, 20.654], [5.731, 9.385, 21.185], [0.318, 8.165, 22.846], [7.326, 6.92, 24.438], [8.991, 5.391, 19.507], [7.328, 8.164, 22.848], [0.044, 5.55, 12.459], [0.783, 5.007, 14.159], [5.229, 5.515, 19.61], [6.841, 1.304, 16.77], [5.676, 4.911, 15.47], [6.069, 0.618, 15.027], [4.042, 4.239, 16.12], [5.371, 4.136, 21.112], [3.512, 6.358, 19.961], [10.133, 2.946, 17.204], [7.358, 4.117, 19.287], [9.151, 9.338, 21.222], [6.316, 9.982, 17.238], [3.34, 8.949, 14.748], [4.02, 3.905, 18.957], [7.457, 1.335, 18.932], [6.613, 3.265, 15.641], [2.17, 10.287, 15.437], [7.189, 8.564, 11.298], [4.552, 1.575, 13.059], [0.133, 6.573, 15.064], [2.791, 1.736, 19.044], [6.457, 1.668, 13.532], [10.225, 7.063, 16.989]]}, "structure_after_r2SCAN": {"cell_angstrom": [10.5, 10.5, 30.0], "elements": "O O O O O O Si Si Si O O O Si O Si Si Si Si O O O O O Si O O O Si O O Si O O O Si O O O Si O O Si O O O O O Si Si O Si O O O O O Si O O Si O Si O Si Si Si O O Si O O O O Hf Hf O Hf Hf O O Hf O O O Hf O O O O O O O Hf O Hf O O O O O Hf Hf O O O Hf Hf Hf O Hf O Hf O O O Hf O Hf O O O O O Hf O O O O O Hf O O Hf O Hf O O O Hf O O Hf Hf O O Te Te Te Te O O O O Te O O O O O O O Te O O O O Te Te", "tags": "110011000000110100011000011101011011011011000001000010111000010101010111122221121222212121222121212221222112111121121212212111122212111111112212111111111111111111111111", "positions_angstrom": [[3.945, 4.059, 12.853], [3.625, 5.684, 10.8], [2.245, 6.961, 5.924], [9.739, 0.756, 5.137], [0.651, 1.138, 11.073], [9.695, 9.47, 12.103], [4.377, 3.445, 6.705], [8.325, 4.834, 6.485], [2.793, 5.748, 6.852], [3.972, 4.904, 6.073], [1.731, 2.239, 8.775], [9.006, 8.667, 5.465], [5.585, 8.861, 11.256], [5.132, 8.871, 12.838], [6.05, 4.673, 8.713], [8.127, 9.715, 11.582], [5.438, 9.182, 6.541], [8.047, 7.608, 6.262], [8.058, 1.578, 6.908], [2.814, 2.593, 11.165], [4.486, 7.997, 10.432], [2.16, 9.079, 7.674], [0.265, 2.458, 6.714], [9.608, 6.411, 8.496], [4.755, 3.789, 8.265], [7.075, 4.036, 9.736], [6.034, 5.359, 11.978], [10.251, 10.34, 10.796], [3.973, 8.956, 5.866], [8.404, 4.058, 11.795], [6.451, 1.424, 6.786], [8.685, 0.13, 10.324], [1.783, 9.35, 17.04], [10.213, 9.863, 7.344], [9.808, 4.708, 11.151], [0.374, 3.621, 10.597], [1.187, 9.284, 5.267], [5.664, 6.127, 9.233], [4.166, 2.674, 11.984], [9.506, 5.06, 7.598], [9.51, 5.877, 10.054], [4.402, 5.501, 12.22], [5.422, 9.258, 8.184], [1.712, 4.614, 7.324], [3.032, 2.526, 6.591], [6.487, 8.022, 6.135], [5.645, 2.652, 6.073], [4.182, 6.655, 9.561], [9.346, 2.083, 6.048], [3.34, 6.514, 8.164], [2.411, 8.58, 6.138], [6.914, 4.845, 7.332], [5.753, 10.311, 10.584], [8.411, 7.38, 7.871], [0.572, 9.397, 9.817], [7.41, 0.068, 12.793], [1.425, 2.37, 10.341], [0.404, 7.352, 8.268], [8.251, 6.157, 5.548], [1.647, 2.975, 7.346], [6.047, 0.08, 5.982], [4.692, 7.959, 14.104], [5.942, 1.275, 8.318], [6.858, 4.114, 11.308], [10.173, 9.781, 5.723], [5.014, 0.137, 9.085], [8.738, 3.546, 5.564], [3.553, 0.488, 9.407], [0.667, 8.96, 8.288], [5.751, 2.874, 11.477], [4.11, 6.582, 13.38], [5.712, 7.568, 15.272], [5.404, 6.23, 21.038], [1.748, 3.755, 23.275], [8.745, 3.748, 23.282], [-0.004, -0.387, 22.984], [0.001, 6.338, 24.377], [7.06, 7.416, 20.638], [7.355, 6.307, 18.908], [6.999, 4.864, 22.997], [8.892, -0.338, 19.492], [6.999, -0.386, 22.991], [5.25, 5.194, 24.808], [-0.02, 2.335, 22.793], [3.497, 1.085, 24.376], [8.666, 6.225, 21.057], [1.746, -0.055, 24.794], [9.965, 3.329, 14.48], [5.245, 2.383, 24.761], [1.731, 8.362, 20.934], [1.756, 7.638, 24.74], [3.515, 7.587, 22.788], [-0.008, 1.086, 24.376], [3.461, 9.388, 19.45], [3.506, 6.34, 24.376], [8.801, 3.572, 21.17], [8.752, 7.635, 24.754], [8.607, 1.078, 20.893], [1.752, 5.198, 24.8], [1.74, 2.385, 24.743], [5.251, 9.0, 23.272], [-0.148, 7.418, 20.644], [8.748, -0.06, 24.801], [3.5, -0.386, 22.982], [5.256, 7.636, 24.751], [6.92, 2.176, 20.561], [3.109, 2.308, 17.264], [5.251, 3.749, 23.284], [9.889, 0.633, 17.795], [3.449, 2.241, 20.552], [1.704, 3.139, 21.144], [6.476, 7.449, 17.263], [5.242, -0.06, 24.799], [8.446, 7.529, 16.679], [9.95, 3.089, 18.946], [6.995, 1.086, 24.384], [5.905, 5.462, 16.946], [8.747, 8.999, 23.274], [5.124, 1.041, 20.51], [8.754, 5.193, 24.805], [3.505, 2.336, 22.795], [1.155, 2.723, 16.863], [3.503, 4.862, 22.992], [1.577, 9.846, 19.043], [-0.169, 8.683, 19.023], [7.328, 8.857, 19.179], [4.905, 1.246, 17.616], [8.738, 2.383, 24.759], [6.993, 2.333, 22.798], [1.749, 9.004, 23.268], [5.114, 7.697, 18.805], [-0.003, 4.861, 22.991], [5.451, 9.881, 19.219], [0.404, 0.39, 20.293], [-0.105, 2.246, 20.768], [9.178, 4.916, 17.289], [-0.029, 5.98, 19.295], [2.985, 0.923, 15.707], [3.73, 7.651, 20.588], [5.416, 8.848, 21.125], [-0.005, 7.586, 22.791], [7.003, 6.34, 24.383], [8.682, 4.87, 19.453], [7.005, 7.584, 22.793], [-0.001, 5.407, 12.467], [0.62, 4.671, 14.122], [4.895, 4.997, 19.544], [6.524, 0.87, 16.739], [5.369, 4.524, 15.45], [5.874, 0.313, 14.948], [3.752, 3.877, 16.151], [5.061, 3.597, 21.049], [3.199, 5.861, 19.874], [9.843, 2.448, 17.151], [7.072, 3.573, 19.226], [8.821, 8.8, 21.15], [6.012, 9.561, 17.172], [3.389, 8.666, 14.848], [3.678, 3.421, 18.942], [7.13, 0.798, 18.923], [6.294, 2.9, 15.672], [2.041, 9.902, 15.286], [7.19, 8.413, 11.32], [4.483, 1.397, 12.98], [-0.175, 6.148, 15.061], [2.489, 1.241, 18.965], [6.352, 1.437, 13.52], [10.027, 6.564, 16.982]]}, "run_times": ["melt and quench of 2 cells with the learned potential PET-MAD, 64 runs (168 atoms): 2,813 to 6,024 s each on 4 vCPUs (AMD EPYC, Intel Xeon).", "r²SCAN relaxation, 128 runs (168 atoms): 122 to 810 s each on 16 vCPUs (AMD EPYC, Intel Xeon).", "HSE06 single point, 4 runs (168 atoms): 427 to 714 s each on 16 vCPUs (AMD EPYC, Intel Xeon)."]}